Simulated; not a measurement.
{"formula": "Y5Pd2Sb", "space_group": "I4/mcm", "property": "electric field gradients and quadrupole couplings", "method": {"name": "r²SCAN", "program": "our DFT code", "known_error": "In our tests on 74 crystals, 83 quadrupole couplings of various elements lay typically 10% from the measured ones, and within 25% four times in five, though small ones can be far off."}, "notes": ["The gradients are for atoms at rest. Vzz is the tensor's principal value of largest size. A coupling is the size of eQVzz/h, for the isotope's tabulated quadrupole moment Q (Stone, IAEA, INDC(NDS)-0833, 2021). A site's number counts its element's sites in the structure's order.", "Spin–orbit coupling is left out, which can move the gradients at and beside Sb. In our tests it moved some heavy elements' by next to nothing, and Bi's in Bi₂Se₃ by over half.", "The gradient at Pd is what is left of large parts that cancel. In our repeats of gradients over 0.3 × 10²¹ V/m² that passed our other checks, our DFT code's and VASP's sizes differed by over a quarter at 3 of 36 sites of Pd and 12 of 55 of Pt."], "caution": "Some of these results are doubtful; see the notes after them.", "structure": {"cell": {"a": 7.767, "c": 13.651}, "sites": [["Y", "4c", 0, 0, 0], ["Y", "16l", 0.1558, 0.6558, 0.1425], ["Pd", "8h", 0.3635, 0.8635, 0], ["Sb", "4a", 0, 0, 0.25]], "relaxed_in": "r²SCAN", "starting_structure": "a calculated one from the Materials Project"}, "values": {"sites": {"Y1": {"Vzz_1e21_V_per_m2": 6.46, "asymmetry": 0.0}, "Y2": {"Vzz_1e21_V_per_m2": -2.81, "asymmetry": 0.83}, "Pd": {"Vzz_1e21_V_per_m2": 6.64, "asymmetry": 0.55, "isotope": "105Pd", "quadrupole_coupling_size_MHz": 106, "highest_NQR_line_MHz": 30.2}, "Sb": {"Vzz_1e21_V_per_m2": 2.46, "asymmetry": 0.0, "Vzz_axis": "along c (towards a neighbouring Y)", "isotope": "121Sb", "quadrupole_coupling_size_MHz": 32.4, "highest_NQR_line_MHz": 9.71}}}, "ground_state": {"method": "r²SCAN", "program": "our DFT code", "energy_above_hull_meV_per_atom": 4, "magnetic_order": "none"}, "notes_on_the_results": {"notes": ["By Löwdin's projections, Sb's p orbital along the axis of Vzz holds 1.31 electrons, and the two across it 1.32 each on average. These counts move charge from anions to cations, so they compare only between sites with like neighbours, and to about 0.03 electron. In our tests an imbalance of under 0.2 electron followed the gradient poorly.", "At Y1, Y2 and Pd, a coarser mesh of k-points may change the gradient by up to a quarter, or by 0.04 × 10²¹ V/m² where it is small.", "Where the asymmetry is near 1, Vzz's sign and axis say little."]}, "run_times": {"this_property": ["Our DFT code, r²SCAN single point with electric field gradients, 2 runs (16 atoms): 10 s (245 k-points) and 19 s (432 k-points) on 16 vCPUs (AMD EPYC).", "Our DFT code, r²SCAN single point (16 atoms, 245 k-points): 15 s on 16 vCPUs (AMD EPYC).", "Together these used 12 vCPU-minutes."]}}